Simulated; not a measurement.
{"series": "Core levels after adsorption of NHx on bare Cu(111)", "what_changes": "the number of H", "about": "These values are gathered from the members' own records, and the series may have further members that aren't given here. A pair of members is compared in the methods that have both. The methods disagree on it if two put it in opposite orders, each by more than any stated margin, and it's otherwise too close to tell if one is within that margin. Signs are counted likewise. A percentage is null where the mean size is within the margin. Agreement between methods doesn't show that they're right.", "quantities": [{"quantity": "N 1s binding energy from the Fermi level, in eV", "methods_and_checks": ["Plane-wave PAW DFT in VASP 6.6.1, as the difference of total energies with and without a core hole, corrected on a surface for the hole's periodic images. Each functional takes the same structure, which r²SCAN+rVV10 in our DFT code relaxed, mostly from a learned potential's proposal. Each element's binding energies are tied to one measured line, so the functionals' agreement on their size shows little, and it's their changes between members that test them. The runs have a frozen core, and on our test molecules r²SCAN's 2p shifts of Al, Si, P and S were on average 6 to 7% larger than all-electron PySCF's, by up to 0.6 eV, and some metals' were off by as large a share or more. A small shift whose initial- and final-state parts nearly cancel can be off by a larger one. A member with unlike atoms of an element gives the sort that its note names. Unless the quantity names an element, that atom can be of another element from one member to the next, as the one that binds comes first. Outside metals each face has its own zero, its vacuum level, so a change of binding energy between faces includes that of their potentials, and spectra wouldn't show it as it stands. Members can differ in their site and coverage, and their own records have the known errors."], "members": [{"member": "N", "note": "1s of N, bonded to 3 Cu of the surface", "r²SCAN": 395.61, "RPBE": 395.77, "PBEsol": 396.01}, {"member": "NH", "note": "1s of N in NH, bonded to H, and to 3 Cu of the surface", "r²SCAN": 396.33, "RPBE": 396.46, "PBEsol": 396.64}, {"member": "NH2", "note": "1s of N in NH2, bonded to 2 H, and to 2 Cu of the surface", "r²SCAN": 397.51, "RPBE": 397.58, "PBEsol": 397.65}, {"member": "NH3", "note": "1s of N in NH3, bonded to 3 H, and to Cu of the surface", "r²SCAN": 400.03, "RPBE": 400.0, "PBEsol": 399.94}], "agreement": {"margin": 0.1, "all methods": {"on_each_member's_sign": {"agree": 4, "disagree": 0}, "on_each_pair's_order": {"agree": 6, "disagree": 0}}, "RPBE against r²SCAN": {"on_each_member's_sign": {"agree": 4, "disagree": 0}, "on_each_pair's_order": {"agree": 6, "disagree": 0}, "mean_difference": 0.0825, "mean_absolute_difference_as_percent_of_the_mean_size": 0.0, "mean_absolute_difference_in_changes_between_members_as_percent_of_their_mean_size": 4.4}, "PBEsol against r²SCAN": {"on_each_member's_sign": {"agree": 4, "disagree": 0}, "on_each_pair's_order": {"agree": 6, "disagree": 0}, "mean_difference": 0.19, "mean_absolute_difference_as_percent_of_the_mean_size": 0.1, "mean_absolute_difference_in_changes_between_members_as_percent_of_their_mean_size": 11.4}}}, {"quantity": "shift from the substrate's own line, of a surface atom that the species has changed, in eV", "methods_and_checks": ["Plane-wave PAW DFT in VASP 6.6.1, as the difference of total energies with and without a core hole, corrected on a surface for the hole's periodic images. Each functional takes the same structure, which r²SCAN+rVV10 in our DFT code relaxed, mostly from a learned potential's proposal. Each element's binding energies are tied to one measured line, so the functionals' agreement on their size shows little, and it's their changes between members that test them. The runs have a frozen core, and on our test molecules r²SCAN's 2p shifts of Al, Si, P and S were on average 6 to 7% larger than all-electron PySCF's, by up to 0.6 eV, and some metals' were off by as large a share or more. A small shift whose initial- and final-state parts nearly cancel can be off by a larger one. A member with unlike atoms of an element gives the sort that its note names. Unless the quantity names an element, that atom can be of another element from one member to the next, as the one that binds comes first. Outside metals each face has its own zero, its vacuum level, so a change of binding energy between faces includes that of their potentials, and spectra wouldn't show it as it stands. Members can differ in their site and coverage, and their own records have the known errors."], "members": [{"member": "N", "note": "2p3/2 of surface Cu bonded to 9 Cu, and to N of the species", "r²SCAN": -0.04, "RPBE": -0.02, "PBEsol": -0.01}, {"member": "NH", "note": "2p3/2 of surface Cu bonded to 9 Cu, and to N of the species", "r²SCAN": -0.25, "RPBE": -0.23, "PBEsol": -0.22}, {"member": "NH2", "note": "2p3/2 of surface Cu bonded to 9 Cu, and to N of the species", "r²SCAN": -0.31, "RPBE": -0.29, "PBEsol": -0.27}, {"member": "NH3", "note": "2p3/2 of surface Cu bonded to 9 Cu, and to N of the species", "r²SCAN": -0.28, "RPBE": -0.28, "PBEsol": -0.27}], "agreement": {"margin": 0.1, "all methods": {"on_each_member's_sign": {"agree": 3, "disagree": 0, "too_close_to_tell": 1}, "on_each_pair's_order": {"agree": 3, "disagree": 0, "too_close_to_tell": 3}}, "RPBE against r²SCAN": {"on_each_member's_sign": {"agree": 3, "disagree": 0, "too_close_to_tell": 1}, "on_each_pair's_order": {"agree": 3, "disagree": 0, "too_close_to_tell": 3}, "mean_difference": 0.015, "mean_absolute_difference_as_percent_of_the_mean_size": 6.8, "mean_absolute_difference_in_changes_between_members_as_percent_of_their_mean_size": 7.1}, "PBEsol against r²SCAN": {"on_each_member's_sign": {"agree": 3, "disagree": 0, "too_close_to_tell": 1}, "on_each_pair's_order": {"agree": 3, "disagree": 0, "too_close_to_tell": 3}, "mean_difference": 0.0275, "mean_absolute_difference_as_percent_of_the_mean_size": 12.5, "mean_absolute_difference_in_changes_between_members_as_percent_of_their_mean_size": 10.7}}}]}